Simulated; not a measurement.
{"formula": "EuSe", "space_group": "Fm-3m", "property": "relaxed structure and ground state", "method": {"name": "RPBE", "program": "dft", "in_general": "The crystal is relaxed with density functional theory in a plane-wave PAW code, using RPBE, a GGA functional, with spin. DFT starts from a learned potential's guess (PET-MAD or PET-OMat) where that lies near the starting structure, and from the starting structure too where the guess goes far. A few collinear magnetic orders are tried wherever a moment survives, and the relaxation keeps the starting symmetry unless such an order lowers it. All this is at 0 K, for perfectly ordered crystals, without zero-point energy, spin–orbit coupling, a Hubbard U or long-range dispersion forces.", "caveats": ["The ground state's runs didn't search the filling of the open d or f shell, so a state of lower energy, perhaps with a gap, may have been missed."]}, "notes": ["Eu's 4f electrons are in the valence. Functionals often place such levels poorly, and we haven't tested RPBE on them."], "structure": {"cell": {"a": 6.215}, "sites": [["Eu", "4a", 0, 0, 0], ["Se", "4b", 0.5, 0.5, 0.5]], "relaxed_in": "RPBE", "starting_structure": "a measured one from the Crystallography Open Database", "before_relaxation": {"space_group": "Fm-3m", "cell": {"a": 6.191}, "sites": [["Eu", "4a", 0, 0, 0], ["Se", "4b", 0.5, 0.5, 0.5]]}}, "values": {"volume_Å3_per_atom": 30.0, "density_g_per_cm3": 6.39, "formation_energy_eV_per_atom": -1.962, "band_gap_eV": 0.0, "magnetic_order": "ferromagnetic", "net_spin_moment_μB_per_formula_unit": 7.0, "largest_atomic_spin_moment_μB": 6.82}, "measured": ["Measured at an unlisted temperature: a = 6.191 Å (Wyckoff, Crystal Structures, volume 1, 1963; COD 9008634). The relaxed volume is 1.2% larger."], "notes_on_the_results": {"notes": ["Relaxed EuSe: space group Fm-3m, 2 atoms in the primitive cell, 30.00 Å³ per atom, 6.39 g/cm³", "Neighbours: Eu has 6 Se at 3.11 Å [EuSe₆ octahedron]. Se has 6 Eu at 3.11 Å.", "Formation energy: −1.962 eV per atom, from hcp Eu (space group P6_3/mmc, ferromagnetic in RPBE; RPBE puts this form 24 meV per atom lower than bcc Eu) and trigonal Se (space group P3_121).", "Magnetism: ferromagnetic, with a net moment of 7.00 μB per formula unit (μ₀M = 1.360 T). The pairs that Se bridges at over 140° are Eu–Se–Eu at 6.21 Å (180°). The moments within atomic spheres, whose radii are about 0.4 of each atom's shortest bond and so grow with it, are Eu 6.82, Se −0.07 μB.", "This is the lowest state found from five collinear starts. On the structure relaxed from parallel spins, rougher runs with fewer k-points give the states these energies in meV per Eu, by the share of Eu–Eu pairs that are opposed: parallel, 0; 1/4 at 4.39 Å and half at 6.21 Å, +14.9; 2/3 at 4.39 Å and none at 6.21 Å, +24; half at 4.39 Å and all at 6.21 Å, +25. With each relaxed and with the full k-points, the best other state of short period lies 24 meV per Eu higher. An order that turns over less often, as with two layers up and two down, or unevenly, as with one spin in four, lies closer to parallel spins, at +14.7 meV per Eu with the full k-points, but isn't counted as the best other state. The list leaves out further states, from +28 up.", "Band gap (RPBE): none, so it is a metal. The density of states at the Fermi level, averaged over about 0.1 eV, is 0.30 per eV per atom. Its spin polarisation is 99%, in favour of the majority spin. It is a half-metal: the minority spin has a gap of 2.38 eV, with the Fermi level 2.28 eV above the gap's lower edge."]}, "run_times": {"this_calculation": ["RPBE single point, 6 runs (spin-polarised): from 1 s (2 atoms, 6×6×6 k-mesh) to 45 s (4 atoms, 512 k-points, light settings) on 4 vCPUs (Intel Xeon), summing to 2.0 min.", "RPBE single point (8 atoms, 1,024 k-points, spin-polarised): 52 s on 16 vCPUs (Intel Xeon).", "RPBE relaxation, 3 runs (2 atoms, spin-polarised): from 16 s (16×16×16 k-mesh, 3 steps) to 54 s (12×12×12 k-mesh, 5 steps) on 4 vCPUs (Intel Xeon), summing to 99 s.", "RPBE relaxation (4 atoms, 2,048 k-points, spin-polarised, 4 steps): 26 s on 16 vCPUs (Intel Xeon).", "RPBE single point with band energies, 3 runs (2 atoms, 16×16×16 k-mesh, spin-polarised): from 7 s (bands at 6 k-points) to 9 s (bands at 132 k-points) on 4 vCPUs (Intel Xeon), summing to 24 s.", "Together these used 37 vCPU-minutes."]}}